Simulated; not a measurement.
{"formula": "Rb2PdF4", "space_group": "P4/mmm", "property": "electric field gradients and quadrupole couplings", "method": {"name": "r²SCAN", "program": "dft", "known_error": "In our tests on 74 crystals, 83 quadrupole couplings of various elements lay typically 10% from the measured ones, and within 25% four times in five, though small ones can be far off."}, "notes": ["The gradients are for atoms at rest. Vzz is the tensor's principal value of largest size. A coupling is the size of eQVzz/h, for the isotope's tabulated quadrupole moment Q (Stone, IAEA, INDC(NDS)-0833, 2021).", "The remaining notes are on the crystal's structure and ground state.", "In our tests on compounds of Rh, Ir, Pd, Pt or Au with oxygen or a halogen, the gap in r²SCAN was typically 30 to 50% narrower than HSE06's, which may itself be too wide."], "structure": {"cell": {"a": 6.313, "c": 3.664}, "sites": [["Rb", "2e", 0, 0.5, 0.5], ["Pd", "1a", 0, 0, 0], ["F", "4j", 0.2207, 0.2207, 0]], "relaxed_in": "r²SCAN", "starting_structure": "a calculated one, made by putting other elements into a structure from the Materials Project or the Crystallography Open Database and relaxing it with the learned potential PET-OMat"}, "values": {"sites": {"Rb": {"Vzz_1e21_V_per_m2": 1.81, "asymmetry": 0.28, "Vzz_axis": "at right angles to c", "isotope": "87Rb", "quadrupole_coupling_size_MHz": 5.85, "highest_NQR_line_MHz": 2.96}, "Pd": {"Vzz_1e21_V_per_m2": null}, "F": {"Vzz_1e21_V_per_m2": 14.5, "asymmetry": 0.04}}}, "ground_state": {"method": "r²SCAN", "program": "dft", "energy_above_hull_meV_per_atom": 0, "magnetic_order": "none"}, "notes_on_the_results": {"notes": ["In 10²¹ V/m², Vzz comes out as −22.2 (asymmetry 0.00) at Pd. That isn't given as a value, since it's what is left of large parts that cancel, on which our codes have disagreed."]}, "run_times": {"this_property": ["r²SCAN single point with electric field gradients (7 atoms, 250 k-points): 9 s on 4 vCPUs (Intel Xeon)."]}}